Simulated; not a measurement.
{"formula": "CdZnGe2As4", "space_group": "I-4", "property": "Pockels effect", "method": {"name": "r²SCAN perturbation theory for χ⁽²⁾, the Raman tensors, the Born charges and the vibrations at Γ, in a clamped cell at 0 K and at low optical frequency", "program": "The DFT code, with our own scripts for combining those by Veithen, Gonze and Ghosez's formula", "known_error": "The error of these figures isn't known, since our tests against measurement counted no such run."}, "caution": "Some of these results are doubtful; see the notes after them.", "values": {"largest_r_pm_per_V": null, "largest_n3r_pm_per_V": null, "largest_n3r_over_the_permittivity_along_the_field_pm_per_V": null}, "structure": {"cell": {"a": 5.818, "c": 11.29}, "sites": [["Cd", "2a", 0, 0, 0], ["Zn", "2c", 0, 0.5, 0.25], ["Ge", "2b", 0, 0, 0.5], ["Ge", "2d", 0, 0.5, 0.75], ["As", "8g", 0.2352, 0.2386, 0.6298]], "relaxed_in": "r²SCAN", "starting_structure": "a calculated one from the Open Quantum Materials Database"}, "ground_state": {"method": "r²SCAN", "program": "dft", "energy_above_hull_meV_per_atom": 10, "magnetic_order": "none"}, "notes_on_the_results": {"notes": ["This run failed a check, so its figures are only in these notes, as calculated, and aren't given as values. In r²SCAN the least direct gap is only 0.32 eV, under our limit of 0.7 eV, below which a response of third order depends strongly on the gap, and may not be converged.", "The electrons' response keeps r²SCAN's own gap, which is about 0.3 eV on its k-mesh, though a mesh can miss the band edges. The cell is clamped, as above its acoustic resonances, so the part that a piezoelectric strain adds is left out.", "r in pm/V, with its electrons' and its ions' parts in brackets, and x, y and z along a, b and c: r₆₃ = −5.74 (−7.19, +1.46), r₄₁ = −5.08 (−6.77, +1.69), r₅₁ = −0.06 (−0.04, −0.02), r₁₃ = −0.03 (−0.04, +0.01), and symmetry gives the rest.", "The largest coefficient for any polarisation of the light and direction of the field is 6.16 pm/V, for light polarised at θ = 59° from z and φ = 45° from x, and a field at θ = 47° from z and φ = 45° from x. The clamped permittivity along that field is 16.6.", "Of that coefficient, taken as positive, the electrons give +7.98 pm/V and the ions −1.82. The ions' largest parts come from the vibrations at 265 cm⁻¹ (−0.72 pm/V, with its kinetic energy 54% on Ge and 45% on As), 267 cm⁻¹ (−0.35 pm/V, with 53% on As and 46% on Ge) and 222 cm⁻¹ (−0.27 pm/V, with 62% on As and 30% on Zn).", "The electrons' refractive index n at low frequency is 3.781 for light polarised across c and 3.897 along it. A field E changes the refractive index n by −n³rE/2.", "The product n³r reaches 341 pm/V, for about the same light and field as r.", "The ratio of n³r to the clamped permittivity along the field reaches 20.6 pm/V, for about the same light and field as r.", "The remaining notes are on the crystal's structure and ground state.", "In r²SCAN, a gap as narrow as this crystal's is often half the real one, or less."]}, "run_times": {"this_property": ["r²SCAN DFPT Raman tensors and χ⁽²⁾ with their ground state (8 atoms, 4×4×4 k-mesh, 8×8×8 k-mesh for the density and further k-points of its own for the field's response): 36 min on 16 vCPUs (AMD EPYC).", "r²SCAN DFPT Γ-point phonons, permittivity and Born charges with their ground state (8 atoms, 200 k-points, further k-points of its own for the field's response): 3.1 min on 16 vCPUs (AMD EPYC).", "Together these used 10 vCPU-hours."]}}